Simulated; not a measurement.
{"formula": "PbCrO4", "space_group": "P2_1/c", "property": "each d shell's own U and V, and the gap and moments with them", "method": {"name": "linear response for U and V, starting from the crystal as relaxed in r²SCAN", "program": "dft", "settings": {"element": "Cr"}, "run_in": "PBEsol+U+V", "as_run": ["The DFT code calculated U and V by linear response in PBEsol, without spin and with no atom moved, and repeated that until they were self-consistent."], "by_quantity": ["band gap: PBEsol with its own U and V"], "in_general": "U, the repulsion within a d shell, and V, that with the ligands' p shells, come from their occupations' response to shifted levels, self-consistently in PBEsol, on the ground state's structure and magnetic order. A U belongs to its functional and orbitals, here the 2+ ions'. Gaps missed measured ones by 0.7 eV on average. A 3d oxide's valence top can be falsely O p, as in LiCoO₂. The DFT code calculates the states, their responses and each U and V. Our own scripts take means, gaps and orbitals' shares from its outputs, and the middle of any V that it gives only as a range.", "caveats": ["U and V are calculated, but the orbitals on which they act were chosen here partly for giving gaps nearer to some measured ones, perhaps including this crystal's."]}, "notes": ["The DFT code calculated U and V by linear response in PBEsol, without spin and with no atom moved, and repeated that until they were self-consistent."], "values": {"mean_U_by_linear_response_in_eV": 7.35, "mean_V_to_the_ligands_by_linear_response_in_eV": 1.5, "band_gap_by_PBEsol+U+V_in_eV": 2.61, "largest_moment_of_an_atom_by_PBEsol+U+V_in_μB": 0, "d_share_of_the_valence-band_top_by_PBEsol+U+V_in_%": 2}, "structure": {"cell": {"a": 6.805, "b": 7.437, "c": 8.741, "beta": 127.18}, "sites": [["Pb", "4e", 0.1803, 0.1406, 0.2825], ["Cr", "4e", 0.3206, 0.6649, 0.2013], ["O", "4e", 0.1437, 0.6556, 0.6267], ["O", "4e", 0.1936, 0.509, 0.2486], ["O", "4e", 0.3472, 0.5995, 0.0333], ["O", "4e", 0.3983, 0.2113, 0.1125]], "relaxed_in": "r²SCAN", "starting_structure": "a measured one from the Crystallography Open Database"}, "notes_on_the_results": {"notes": ["U: Cr 7.35 eV. V: Cr–O 1.47 eV at 1.63 Å and 1.48 eV at 1.66 Å, with 1.53 eV at lengths between.", "Raising the d levels of one Cr atom drives electrons out of its shell at 0.536 per eV with the potential held, and at 0.116 once the other electrons have responded. U is roughly the difference of those two rates' reciprocals.", "Occupations of the natural d orbitals, out of 1: Cr, 4.13 electrons, 0.44 × 3, 0.38 × 2 of each spin.", "Band gap: U and V give 2.61 eV, the same U alone gives 2.10 eV, and plain PBEsol gives 1.82 eV.", "Within 0.3 eV of the k-mesh's band edges, the valence band is 79% O p and 19% other orbitals, and the conduction band 63% Cr d, 13% O p and 24% other orbitals. Here d is counted on the 2+ ions' orbitals, and the other orbitals are all the rest, such as s bands and the other cations' empty shells."]}, "run_times": {"this_calculation": ["PBEsol+U+V self-consistent Hubbard parameters by DFPT with ground states and bands (24 atoms, 4 k-points, 6-point q-mesh): 7.5 min on 16 vCPUs (AMD EPYC)."]}}